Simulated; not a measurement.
{"formula": "PdCuSb4", "space_group": "P2_1/c", "property": "electric field gradients and quadrupole couplings", "method": {"name": "r²SCAN", "program": "our DFT code", "known_error": "In our tests on 74 crystals, 83 quadrupole couplings of various elements lay typically 10% from the measured ones, and within 25% four times in five, though small ones can be far off."}, "notes": ["The gradients are for atoms at rest. Vzz is the tensor's principal value of largest size. A coupling is the size of eQVzz/h, for the isotope's tabulated quadrupole moment Q (Stone, IAEA, INDC(NDS)-0833, 2021). A site's number counts its element's sites in the structure's order.", "Spin–orbit coupling is left out, which can move the gradients at and beside Sb. In our tests it moved some heavy elements' by next to nothing, and Bi's in Bi₂Se₃ by over half.", "The gradient at Pd is what is left of large parts that cancel. In our repeats of gradients over 0.3 × 10²¹ V/m² that passed our other checks, our DFT code's and VASP's sizes differed by over a quarter at 3 of 36 sites of Pd and 12 of 55 of Pt."], "caution": "Some of these results are doubtful; see the notes after them.", "structure": {"cell": {"a": 6.469, "b": 6.498, "c": 6.501, "beta": 89.85}, "sites": [["Pd", "2a", 0, 0, 0], ["Cu", "2d", 0.5, 0, 0.5], ["Sb", "4e", 0.1292, 0.1257, 0.6264], ["Sb", "4e", 0.3745, 0.6301, 0.6287]], "relaxed_in": "r²SCAN", "starting_structure": "a calculated one from the Alexandria database"}, "values": {"sites": {"Pd": {"Vzz_1e21_V_per_m2": -1.86, "asymmetry": 0.38, "isotope": "105Pd", "quadrupole_coupling_size_MHz": 29.6, "highest_NQR_line_MHz": 8.66}, "Cu": {"Vzz_1e21_V_per_m2": -0.99, "asymmetry": 0.27, "Vzz_axis": "at 56° to its shortest bond (to Sb)", "isotope": "63Cu", "quadrupole_coupling_size_MHz": 5.28, "highest_NQR_line_MHz": 2.67}, "Sb1": {"Vzz_1e21_V_per_m2": 4.78, "asymmetry": 0.91, "isotope": "121Sb", "quadrupole_coupling_size_MHz": 62.7, "highest_NQR_line_MHz": 16.8}, "Sb2": {"Vzz_1e21_V_per_m2": -4.4, "asymmetry": 0.52, "isotope": "121Sb", "quadrupole_coupling_size_MHz": 57.8, "highest_NQR_line_MHz": 16.6}}}, "ground_state": {"method": "r²SCAN", "program": "our DFT code", "energy_above_hull_meV_per_atom": 61, "magnetic_order": "none"}, "notes_on_the_results": {"notes": ["At Cu, a coarser mesh of k-points changes the gradient by 10%.", "By Löwdin's projections, Cu's d orbitals hold 9.66 electrons, and dxy + dx²−y² − (dxz + dyz)/2 − dz² is −0.03, with z along the axis of Vzz. These counts move charge from anions to cations, so they compare only between sites with like neighbours, and to about 0.03 electron. A positive imbalance makes Vzz more positive, but uneven p orbitals, which aren't counted, often outweigh it.", "At Pd, Sb1 and Sb2, a coarser mesh of k-points may change the gradient by up to a quarter, or by 0.04 × 10²¹ V/m² where it is small.", "Where the asymmetry is near 1, Vzz's sign and axis say little."]}, "run_times": {"this_property": ["Our DFT code, r²SCAN single point with electric field gradients, 2 runs (12 atoms): 16 s (320 k-points) and 30 s (686 k-points) on 16 vCPUs (AMD EPYC).", "Our DFT code, r²SCAN single point (12 atoms, 320 k-points): 25 s on 16 vCPUs (AMD EPYC).", "Together these used 19 vCPU-minutes."]}}